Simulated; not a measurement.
{"formula": "KAcSnSe3", "space_group": "P2_1/m", "property": "relaxed structure and formation energy", "method": {"name": "r²SCAN+rVV10", "program": "dft", "known_error": "On compounds with a large volume per atom in our tests, it missed measured formation enthalpies by 0.06 eV per atom and volumes by 1.7% on average."}, "notes": ["A learned potential took the relaxation's first steps, and DFT finished it. No distortion of lower symmetry was looked for, except any that an order of spins or orbitals brings, so the crystal may be unstable against one.", "The values with spin–orbit coupling rest on a further run, with no atom moved. All the others leave it out.", "The hull is built from a list of measured and predicted phases of these elements, in the same method. Most of those were relaxed by a learned potential and then loosely by DFT, which in a few left the potential's cell as it was.", "A label such as Se1 counts that element's sites, in the structure's order.", "The formation energy is relative to bcc K, fcc Ac, grey Sn and trigonal Se.", "Our list of phases has no other structure of this formula, so none was compared.", "Actinium has no stable isotope, so this crystal is radioactive.", "The gap in r²SCAN+rVV10 is typically 20 to 30% too narrow, by our tests."], "values": {"formation_energy_eV_per_atom": -1.481, "energy_above_hull_meV_per_atom": 76, "cohesive_energy_eV_per_atom": 4.2, "band_gap_eV": 1.19, "gap_is_direct": false, "least_direct_gap_eV": 1.26, "density_g_per_cm3": 4.92, "volume_Å3_per_atom": 34.96, "magnetic_order": "none", "formation_energy_with_spin_orbit_eV_per_atom": -1.477, "band_gap_with_spin_orbit_eV": 1.16, "least_direct_gap_with_spin_orbit_eV": 1.23, "dimensions_of_bonding": 3, "is_polar": false, "nearest_neighbours_Å": {"Sn–Se": 2.65, "Ac–Se": 3.06, "K–Se": 3.32}, "neighbours": {"K": "7 Se (5 at 3.32 to 3.45 and 2 at 4.03 Å) and 1 Sn at 3.55 Å", "Ac": "6 Se at 3.06 to 3.14 Å [AcSe₆ octahedron, angles 84 to 106°]", "Sn": "3 Se (1 at 2.65 and 2 at 2.79 Å) and 2 Sn at 3.27 Å [SnSe₃, with angles of 100 and 103°]", "Se1": "1 Sn at 2.65 Å, 2 Ac at 3.13 Å and 2 K at 3.43 Å", "Se2": "3 Ac (1 at 3.06 and 2 at 3.08 Å) and 2 K at 3.32 Å", "Se3": "2 Sn at 2.79 Å (103° apart), 1 Ac at 3.14 Å and 3 K (1 at 3.45 and 2 at 4.03 Å)"}, "lowest_mixture_of_other_formulas": [{"formula": "KAcSe2", "space_group": "R-3m", "share_of_atoms": 0.667, "formation_energy_eV_per_atom": -2.096, "structure_is_by_analogy": true}, {"formula": "SnSe", "space_group": "Pnma", "share_of_atoms": 0.333, "formation_energy_eV_per_atom": -0.478, "structure_is_from": "the Materials Project"}], "energy_above_that_mixture_meV_per_atom": 76}, "structure": {"cell": {"a": 8.531, "b": 4.354, "c": 11.576, "beta": 102.66}, "sites": [["K", "2e", 0.2516, 0.25, 0.2821], ["Ac", "2e", 0.667, 0.25, 0.1491], ["Sn", "2e", 0.1372, 0.25, 0.5592], ["Se", "2e", 0.0668, 0.25, 0.7713], ["Se", "2e", 0.5931, 0.25, 0.8779], ["Se", "2e", 0.6541, 0.25, 0.4179]], "relaxed_in": "r²SCAN+rVV10", "before_relaxation": {"source": "a calculated one from the Alexandria database", "space_group": "P2_1/m", "cell": {"a": 8.639, "b": 4.405, "c": 12.094, "beta": 104.11}, "sites": [["K", "2e", 0.2419, 0.25, 0.2669], ["Ac", "2e", 0.6618, 0.25, 0.1486], ["Sn", "2e", 0.1427, 0.25, 0.5642], ["Se", "2e", 0.0741, 0.25, 0.7703], ["Se", "2e", 0.5964, 0.25, 0.8861], ["Se", "2e", 0.6491, 0.25, 0.4057]]}}, "notes_on_the_results": {"notes": ["Through its 6 Se, Ac shares edges with 4 Ac and 2 Sn. Through its 3 Se, Sn shares edges with 2 Ac, and corners with 2 Sn (Sn–Se–Sn 103°). That count leaves out K.", "The crystal's strongest bonds, judged by their lengths, formed layers before its relaxation, and now form a three-dimensional network. A bond that joins them, K–Sn, has shortened from 3.89 to 3.55 Å.", "No moments survive from a start with parallel spins.", "The band gap is indirect, from a point near k = (0.46, 0.13, −0.39) to Γ. The least direct gap lies at Γ. Here k is in the reciprocal axes of the conventional cell."]}, "run_times": {"relaxation_and_ground_state": ["The learned potential PET-MAD, first guess at the structure, which DFT may not use (12 atoms): 7 s on 4 vCPUs (AMD EPYC).", "r²SCAN+rVV10 single point, 2 runs (12 atoms): 40 s (18 k-points) and 88 s (24 k-points, spin-polarised) on 4 vCPUs (Intel Xeon).", "r²SCAN+rVV10 single point (12 atoms, 100 k-points): 23 s on 16 vCPUs (Intel Xeon).", "r²SCAN+rVV10 relaxation (12 atoms, 24 k-points, 14 steps): 3.0 min on 16 vCPUs (Intel Xeon).", "r²SCAN+rVV10 single point with band energies (12 atoms, 24 k-points, bands at 73 k-points): 47 s on 16 vCPUs (Intel Xeon).", "r²SCAN+rVV10 single point with band energies, 2 runs (12 atoms, 24 k-points): 78 s (bands at 15 k-points) and 81 s (bands at 20 k-points) on 4 vCPUs (Intel Xeon).", "r²SCAN+rVV10+SOC single point with band energies (12 atoms, 18 k-points, bands at 14 k-points): 2.0 min on 16 vCPUs (Intel Xeon).", "Together these used 2.0 vCPU-hours."]}}